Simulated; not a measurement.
{"formula": "C12H6O2Br4", "space_group": "C2", "property": "effective masses", "method": {"name": "r²SCAN+rVV10 without spin–orbit coupling or phonons, as the bare bands' conductivity masses, averaged over each edge's carriers at 300 K", "program": "The DFT code and BoltzTraP2 26.3.1", "known_error": "We have no test on crystals of molecules or on bands as narrow as its electrons', whose masses depend strongly on the functional, and whose real carriers often hop as small polarons."}, "notes": ["A carrier's mass is the harmonic mean over directions.", "The distance to the next band is the least at one k-point, among the states within 0.1 eV of the edge.", "Coordinates of k are in the reciprocal axes of the conventional cell.", "The remaining notes are on the crystal's structure and ground state.", "In a crystal of molecules, the gap in r²SCAN+rVV10 was typically 35 to 45% narrower than by G₀W₀ in our tests."], "structure": {"cell": {"a": 23.416, "b": 3.842, "c": 7.533, "beta": 108.19}, "sites": [["C", "4c", 0.0308, 0, 0.4939], ["C", "4c", 0.0425, 0.1214, 0.3338], ["C", "4c", 0.0783, 0.8731, 0.6422], ["C", "4c", 0.1006, 0.1179, 0.3243], ["C", "4c", 0.1357, 0.8643, 0.6278], ["C", "4c", 0.1486, 0.9863, 0.4698], ["H", "4c", 0.0064, 0.2254, 0.218], ["H", "4c", 0.0702, 0.7737, 0.7668], ["H", "4c", 0.2319, 0.8615, 0.5578], ["O", "4c", 0.204, 0.9816, 0.4519], ["Br", "4c", 0.1175, 0.298, 0.1124], ["Br", "4c", 0.1999, 0.6744, 0.8243]], "relaxed_in": "r²SCAN+rVV10", "starting_structure": "a measured one from the Crystallography Open Database"}, "values": {"electron_mass_mₑ": 3.4, "electron_masses_by_direction_mₑ": {"at 22° from the normal to the ab plane": 2.1, "along b": 3.5, "at 7° from [10−1]": 8.1}, "electron_density_of_states_mass_mₑ": 5.2, "effective_density_of_conduction_states_at_300_K_per_cm3": 3e+20, "conduction_bottom_at": "zone-boundary point k = (0.5, 0.5, 0)", "distance_to_the_next_conduction_band_eV": 0.0, "hole_mass_mₑ": 1.9, "hole_masses_by_direction_mₑ": {"along a": 0.96, "along b": 2.3, "normal to the ab plane": 13}, "hole_density_of_states_mass_mₑ": 2.6, "effective_density_of_valence_states_at_300_K_per_cm3": 1e+20, "valence_top_at": "zone-boundary point k = (1, 0, 0)", "distance_to_the_next_valence_band_eV": 0.7}, "ground_state": {"method": "r²SCAN+rVV10", "program": "dft", "energy_above_hull_meV_per_atom": 241, "magnetic_order": "none"}, "run_times": {"this_property": ["r²SCAN+rVV10 single point with band energies, 6 runs (24 atoms, 36 k-points): from 8 s (bands at 21 k-points) to 33 s (bands at 320 k-points) on 16 vCPUs (AMD EPYC), summing to 2.1 min.", "BoltzTraP2, band interpolation and Boltzmann transport (24 atoms, 5 bands, 592 irreducible k-points): 29 s on 4 vCPUs (AMD EPYC).", "Together these used 36 vCPU-minutes."]}}